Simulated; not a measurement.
{"formula": "CsMoO2(NO3)3", "space_group": "C2", "property": "large polarons", "method": {"name": "r²SCAN, by Fröhlich's model and Feynman's solution of it, from the band masses, the Born charges and the vibrations at Γ", "program": "dft", "known_error": "In our tests on six simple semiconductors and halides, the electrons' coupling lay within 20% of the value that follows from measurements in five (listed by Devreese, arXiv:cond-mat/0004497) and was half of it in CuCl (whose measured phonon we took from memory), and holes, edges of d or f bands and compounds of Pb, Bi or Po weren't tested."}, "notes": ["Masses are in electron masses, at the polar phonons' energy from each band edge, and α is the Fröhlich coupling. The model leaves out short-range forces, which can trap a carrier whatever its α.", "Here k is in the reciprocal vectors of the cell that is given.", "The remaining notes are on the crystal's structure and ground state.", "In a wide-gap oxide of Ti, V, Nb, Ta, Mo or W, the gap in r²SCAN is typically 0 to 15% below the measured edge of absorption, by our tests."], "caution": "Some of these results are doubtful; see the notes after them.", "structure": {"cell": {"a": 13.052, "b": 8.397, "c": 10.012, "beta": 114.56}, "sites": [["Cs", "2a", 0, 0, 0], ["Cs", "2b", 0, 0.3918, 0.5], ["Mo", "4c", 0.1951, 0.8877, 0.7113], ["N", "4c", 0.1243, 0.5866, 0.2161], ["N", "4c", 0.1535, 0.0261, 0.4169], ["N", "4c", 0.1765, 0.3521, 0.958], ["O", "4c", 0.0386, 0.6616, 0.1844], ["O", "4c", 0.0938, 0.2954, 0.8605], ["O", "4c", 0.0919, 0.9415, 0.7615], ["O", "4c", 0.115, 0.1327, 0.3281], ["O", "4c", 0.1363, 0.0444, 0.5402], ["O", "4c", 0.1458, 0.4621, 0.2998], ["O", "4c", 0.1543, 0.7141, 0.6192], ["O", "4c", 0.1939, 0.2998, 0.0955], ["O", "4c", 0.1997, 0.6189, 0.1718], ["O", "4c", 0.2029, 0.9084, 0.4047], ["O", "4c", 0.2422, 0.4457, 0.9457]], "relaxed_in": "r²SCAN", "starting_structure": "a calculated one from the Materials Project"}, "values": {"electron_frohlich_coupling": null, "electron_polaron_binding_meV": null, "electron_polaron_mass_m_e": null, "hole_frohlich_coupling": null, "hole_polaron_binding_meV": null, "hole_polaron_mass_m_e": null, "mean_longitudinal_polar_phonon_meV": null}, "ground_state": {"method": "r²SCAN", "program": "dft", "energy_above_hull_meV_per_atom": 0, "magnetic_order": "none"}, "notes_on_the_results": {"notes": ["A polar vibration is so soft that the coupling depends on small errors in the forces. The lowest polar one lies at 32 cm⁻¹, and its kinetic energy is 79% Cs and 15% O. Adding (2.5 meV)² to the square of each vibration's energy changes the coupling by more than our limit of 8%.", "ε∞ is 2.50 and ε₀ is 5.66, and 1/ε∞ − 1/ε₀, as a mean over directions, is 0.220. The longitudinal polar modes that screen most lie between 6 and 160 meV. One mean stands for them only roughly. Of all this, only ε∞ counts as a value.", "Electrons, at the zone-boundary point k = (1, 0, −0.5): the conductivity mass is 9.6, and α uses ⟨√m⟩² = 11. Summed over the polar modes, α is 20.35, and with a mean phonon of 25 meV the length √(ħ/2mω) is 3.7 Å. The polaron is bound by 1170 meV, and its mass is 43000. By direction and band, the masses run from about 6.3 to 30 or more, so one mass stands for them only roughly. The polaron's binding and mass are unsure, since so strongly coupled a carrier may well trap itself and hop, which a large polaron's model doesn't describe. None of these numbers for the electrons counts as a value, since they rest on that soft vibration.", "Holes, at the zone-boundary point k = (1, 0, −0.5): the conductivity mass is 17, and α uses ⟨√m⟩² = 34. Summed over the polar modes, α is 34.99, and with a mean phonon of 26 meV the length √(ħ/2mω) is 2.1 Å. The polaron is bound by 3470 meV, and its mass is 540000. By direction and band, the masses run from about 11 to 130 or more, so one mass stands for them only roughly. The polaron's binding and mass are unsure, since so strongly coupled a carrier may well trap itself and hop, which a large polaron's model doesn't describe. None of these numbers for the holes counts as a value, since they rest on that soft vibration, and since in r²SCAN another valley at the zone-boundary point k = (1, 0, 0), or a flat stretch of the band, lies within 0.05 eV of their edge, and the model leaves that out."]}, "run_times": {"this_property": ["r²SCAN DFPT Γ-point phonons, permittivity and Born charges with their ground state (32 atoms, 18 k-points, further k-points of its own for the field's response): 66 s on 16 vCPUs (AMD EPYC).", "r²SCAN single point with band energies, 2 runs (32 atoms, 18 k-points): 13 s (bands at 15 k-points) and 72 s (bands at 105 k-points) on 16 vCPUs (Intel Xeon).", "r²SCAN single point with band energies, 2 runs (32 atoms, 18 k-points, bands at 5 k-points): 16 s each on 4 vCPUs (AMD EPYC).", "Together these used 42 vCPU-minutes."]}}